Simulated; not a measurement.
{"formula": "MoNiP2", "space_group": "Pnma", "property": "optical response and colour of a metal", "method": {"name": "r²SCAN", "program": "dft", "known_error": "In our tests on 21 metals, its reflectance near 633 nm missed the measured one by 4 percentage points in the median, but by 19 to 28 in copper, TiN and AuAl₂, and in an earlier test by 38 in VN."}, "notes": ["The spectrum is that of independent particles, without local fields or spin–orbit coupling. The free electrons' damping isn't calculated, but taken as 0.1 eV. The transitions between bands are smeared by 0.1 eV, and their lifetimes, which would smooth peaks and dips, are left out.", "A reflectance is a flat surface's at normal incidence, and the colour is that of its mirror reflection in daylight. They and ε are means over polarisations. The film is free-standing and has that mean ε, and the sunlight is AM1.5G. The sphere is far smaller than the wavelength, and a value for a range is a mean over photon energy.", "The lowest plasmon is taken as the first energy at which ε₁ rises through zero with an ε₂ under 2, or under 5 if that zero is sharp. The strongest peak of energy loss can lie far higher. Over 8 eV ε₁ often grazes zero, so the plasmon can be many eV wide, and another zero could have counted. Its energy hasn't been tested against measurement."], "caution": "The crystal's structure or ground state is in some doubt; see the notes after the results.", "values": {"unscreened_plasma_energy_of_free_electrons_eV": 2.93, "least_unscreened_plasma_energy_over_polarisations_eV": 2.08, "polarisation_of_plasmon_and_onset": "along a", "lowest_plasmon_eV": 22.05, "interband_onset_eV": null, "reflectance_percent": {"450 nm": 47, "550 nm": 51, "633 nm": 49, "650 nm": 49}, "permittivity_at_633_nm": {"ε1": 11, "ε2": 21}, "interband_ε2": {"0.5 eV": 49, "0.75 eV": 42, "1 eV": 32, "1.25 eV": 24, "1.5 eV": 21, "2 eV": 21, "3 eV": 14, "5 eV": 15}, "colour_CIELAB": {"L*": 76, "a*": -2, "b*": 3, "C*": 4}, "sunlight_absorbed_by_an_opaque_piece_percent": 48, "daylight_through_a_10_nm_film_percent": 21, "width_of_hyperbolic_range_eV": 0.0, "absorption_of_a_small_sphere_in_water_um2_per_um3": {"400 to 700 nm": 11, "700 to 1350 nm": 4.9}, "mean_interband_ε2_from_800_to_2500_nm": 33}, "structure": {"cell": {"a": 5.468, "b": 3.216, "c": 11.863}, "sites": [["Mo", "4c", 0.0136, 0.25, 0.167], ["Ni", "4c", 0.0218, 0.25, 0.4135], ["P", "4c", 0.1431, 0.25, 0.6934], ["P", "4c", 0.1951, 0.25, 0.9659]], "relaxed_in": "r²SCAN", "starting_structure": "a calculated one from the Alexandria database"}, "ground_state": {"method": "r²SCAN", "program": "dft", "energy_above_hull_meV_per_atom": 91, "magnetic_order": "none"}, "notes_on_the_results": {"notes": ["The free electrons' plasma energy is 2.93 eV (3.5 along a, 3.0 along b and 2.1 along c). The plasmon is given for light polarised along a, where the crystal conducts best. That polarisation's ε₁ first rises through zero at 0.52 eV, but with an ε₂ of 38 that is too damped to count as a plasmon. The lowest zero that is sharp, or has little loss, is the plasmon at 22.05 eV.", "Up to 8 eV, the mean ε₂ of the transitions between bands has a local peak of 16 at 5.5 eV. For light polarised along a, the ε₂ of the transitions between bands is already over 1 at 0.3 eV, the lowest energy that is looked at, so no onset is given. A clear window, in which it stays under 1 just above the plasmon, is looked for only where the plasmon lies under 5 eV.", "At 633 nm, depending on the polarisation, it reflects 48% along a, 49% along b and 51% along c, a contrast of 4 points by the unrounded values.", "The absorption of a small sphere of it in water has no strong, clear peak between 0.5 and 5 eV, but rises to 30 μm² per μm³ by 5 eV. The sphere's plasmon needs ε₁ near −3.5 and a small ε₂.", "From 0.3 eV, the lowest energy that is looked at, to 0.84 eV, ε₁ is negative for one polarisation and positive for another, and that is the widest of several such stretches. But to count as hyperbolic it has to be larger in size than ε₂ in both, and no such range is 0.05 eV wide. Within that stretch it comes nearest at 0.39 eV, where ε is −32 + 42i along a, −4.5 + 97i along b and 36 + 47i along c.", "The remaining notes are on the crystal's structure and ground state.", "The crystal lies 91 meV per atom above another structure of this formula, one from the Materials Project in space group P6_3/mmc."]}, "run_times": {"this_property": ["r²SCAN single point with independent-particle optics (16 atoms, 294 k-points, 147-point k-mesh for the optics, 192 bands, k·p interpolation between the k-points): 3.5 min on 4 vCPUs (Intel Xeon)."]}}